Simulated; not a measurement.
{"formula": "Ca2AcUO6", "space_group": "R3", "property": "refractive index and optical absorption", "method": {"name": "r²SCAN+U by independent particles, moved to HSE06's gap, without excitons, local fields, phonons or spin–orbit coupling", "program": "dft", "known_error": "We have no test on magnets, and in our tests on 54 other crystals with direct gaps over 1.2 eV, it missed the refractive index measured below the gap by 3% on average."}, "notes": ["In a magnet one shift for all transitions is crude, and those within an ion's own shell, which colour many such crystals, are missing. With uranium, spin–orbit coupling could lower the edge by anything from almost nothing to about 1.2 eV, and no value from this spectrum is corrected for that. If p, d or f levels of uranium form a band edge, spin–orbit coupling mixes them, which can brighten a weak or forbidden transition, though not one that parity forbids, and can shrink the spread between polarisations. r²SCAN+U misplaces the f levels of uranium, so the transitions from or to them are unreliable.", "Spin–orbit coupling, which is left out, splits a partly filled f shell, and may change the gap and this spectrum markedly.", "The onsets share the error of HSE06's gap. We have no test on such magnets, and in our tests on four magnetic dioxides of actinides HSE06 missed the measured gap by 0.3 eV on average.", "Coordinates of k are in the reciprocal axes of the conventional cell.", "The remaining notes are on the crystal's structure and ground state.", "The ground state's moments on uranium are the spins alone, without the orbital moments that spin–orbit coupling brings. The real moments on uranium, and their order, may be quite different, or they may vanish.", "In our tests on UO₂, CeO₂ and CeF₃, the gap in r²SCAN+U was about 1 to 3 eV too narrow (against the measured gaps in Chen and Kaltsoyannis, J. Phys. Chem. C 126, 11426, 2022; Lukens et al., Chemical Science, 2023; and Itoh et al., Journal of Luminescence, 2009).", "With spin–orbit coupling a gap in r²SCAN+U is usually too narrow, so it needn't be nearer the real one than the gap without.", "r²SCAN+U can choose the wrong magnetic order, or give one to a crystal that really has none."], "caution": "The crystal's structure or ground state is in some doubt; see the notes after the results.", "structure": {"cell": {"a": 5.98, "c": 15.482}, "sites": [["Ca", "3a", 0, 0, 0], ["Ca", "3a", 0, 0, 0.4908], ["Ac", "3a", 0, 0, 0.2191], ["U", "3a", 0, 0, 0.7041], ["O", "9b", 0.016, 0.7359, 0.6116], ["O", "9b", 0.0335, 0.3403, 0.7685]], "relaxed_in": "r²SCAN+U (U = 1 eV on uranium)", "starting_structure": "a calculated one from the Alexandria database"}, "values": {"refractive_index_at_long_wavelengths": 1.93, "electronic_permittivity": 3.72, "refractive_index_at_589_nm": 1.96, "refractive_index_at_589_nm_by_polarisation": {"across c": 1.97, "along c": 1.96}, "birefringence_at_long_wavelengths": 0.014, "birefringence_at_589_nm": 0.014, "abbe_number": 37, "onset_of_direct_absorption_at_1_per_μm_eV": 4.24, "onset_above_band_gap_eV": 0.25, "onset_of_direct_absorption_at_10_per_μm_eV": 5.58, "direct_absorption_at_589_nm_per_μm": 0, "efficiency_of_an_ideal_solar_cell_0.5_μm_thick_by_direct_absorption_percent": 0.0}, "ground_state": {"method": "r²SCAN+U", "program": "dft", "energy_above_hull_meV_per_atom": 43, "magnetic_order": "ferromagnetic", "kind_of_order_is_decided_in_this_method": false}, "notes_on_the_results": {"notes": ["Every transition is moved up by 1.31 eV, which makes the least direct gap 4.01 eV, as in HSE06. The band gap in HSE06 is 3.99 eV, and without phonons nothing is absorbed between the two.", "The transition across r²SCAN+U's least direct gap, at a point near k = (0.32, −0.31, 0.29), is forbidden or nearly so: its Kane energy 2|p|²/m is under 0.01 eV. No transition at that point up to 3.0 eV higher has a mean Kane energy of 1 eV.", "Some polarisation reaches 1 per μm at 4.04 eV, and at 4.24 eV all of them do, a spread of 0.20 eV. By axis, it is first reached at 4.24 eV across c and 4.04 eV along c. In between, the strongest absorption falls back to 0.68 per μm, at 4.14 eV.", "Up to 11 eV, the mean ε₂, smoothed by 0.1 eV, has peaks of 3.0 at 6.3 eV and 4.7 at 8.3 eV.", "The remaining notes are on the crystal's structure and ground state.", "The magnetic order is undecided, since the lowest states are too close to rank with confidence."]}, "run_times": {"this_property": ["HSE06 single point with band energies, 2 runs (10 atoms, 50 k-points, bands at 4 k-points, spin-polarised): 2.0 to 2.6 min each on 16 vCPUs (Intel Xeon).", "PBEsol+U single point, 2 runs (10 atoms, 16 k-points, spin-polarised): 11 to 13 s each on 4 vCPUs (Intel Xeon).", "PBEsol+U search for the lowest filling of the orbitals (10 atoms, 16 k-points, spin-polarised, light settings): 16 s on 4 vCPUs (Intel Xeon).", "r²SCAN+U single point with independent-particle optics, 2 runs (10 atoms, 392 k-points, spin-polarised): 34 s (1 k-point for the optics, 52 empty bands) and 3.4 min (68 empty bands, k·p interpolation between the k-points) on 16 vCPUs.", "Together these used 2.3 vCPU-hours."]}}